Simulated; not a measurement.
{"formula": "C4H18B12", "space_group": "C2/c", "property": "band gap under pressure", "method": {"name": "r²SCAN+rVV10, from cells of slightly less and more volume with the shape and atoms relaxed, at 0 K", "program": "dft", "known_error": "In our tests of r²SCAN on nine mostly stiff crystals without moments, the gap's dE/d ln V was on average 1.0 eV from the measured one and its dE/dP 7 meV per GPa, though a soft crystal's error per GPa can be many times that."}, "notes": ["Its molecules, chains or layers are only weakly bound to one another, so the modulus, and any slope per GPa, is rough.", "The remaining notes are on the crystal's structure and ground state.", "In a crystal of molecules, the gap in r²SCAN+rVV10 was typically 35 to 45% narrower than by G₀W₀ in our tests."], "caution": "Some of these results are doubtful; see the notes after them.", "values": {"gap_slope_with_pressure_meV_per_GPa": -60.0, "gap_slope_with_log_volume_eV": 0.53, "least_direct_gap_slope_with_log_volume_eV": 0.06, "hydrostatic_bulk_modulus_GPa": 8.8}, "structure": {"cell": {"a": 14.534, "b": 7.452, "c": 11.58, "beta": 114.41}, "sites": [["C", "8f", 0.101, 0.0751, 0.3068], ["C", "8f", 0.1883, 0.0545, 0.8683], ["H", "8f", -0.0014, 0.1286, 0.6255], ["H", "8f", 0.0853, 0.4929, 0.1125], ["H", "8f", 0.1016, 0.2209, 0.5094], ["H", "8f", 0.0968, 0.4154, 0.8779], ["H", "8f", 0.1334, 0.1205, 0.1144], ["H", "8f", 0.2092, 0.0612, 0.9702], ["H", "8f", 0.1664, 0.1887, 0.8291], ["H", "8f", 0.2262, 0.3084, 0.3643], ["H", "8f", 0.254, -0.0103, 0.3537], ["B", "8f", 0.0005, 0.0118, 0.1739], ["B", "8f", 0.0544, 0.2354, 0.3985], ["B", "8f", 0.0564, 0.4543, 0.3202], ["B", "8f", 0.0568, 0.3971, 0.1729], ["B", "8f", 0.0835, 0.8277, 0.667], ["B", "8f", 0.1374, 0.2881, 0.3125]], "relaxed_in": "r²SCAN+rVV10", "starting_structure": "a measured one from the Crystallography Open Database"}, "ground_state": {"method": "r²SCAN+rVV10", "program": "dft", "energy_above_hull_meV_per_atom": 48, "band_gap_eV": 4.3, "magnetic_order": "none"}, "notes_on_the_results": {"notes": ["With 2% less and more volume (steps of 0.02 in ln V), and the shape and atoms relaxed, the pressure changes by +0.19 and −0.16 GPa, which is a bulk modulus of 8.8 GPa. Each 1% of volume changes a by 0.22%, b by 0.42% and c by 0.30%, and the angles too.", "The r²SCAN+rVV10 gap changes by −11 meV when squeezed and by +10 meV when stretched, so dE/d ln V is 0.53 eV and dE/dP is −60.0 meV per GPa.", "The least direct gap changes by 0 meV when squeezed and by +2 meV when stretched, so its dE/d ln V is 0.06 eV and its dE/dP is −6.4 meV per GPa. The two sides differ, so that slope is rough.", "A slope of under 1 eV in the volume is within the method's error, so even its sign is unsure.", "The remaining notes are on the crystal's structure and ground state.", "Its volume ends 8% smaller than in the measured structure from which it began. The calculation leaves out thermal and zero-point expansion."]}, "run_times": {"this_property": ["r²SCAN+rVV10 relaxation in a fixed cell, 9 runs (68 atoms, 72 k-points): from 17 s (3 steps) to 70 s (7 steps) on 16 vCPUs (Intel Xeon), summing to 7.1 min.", "r²SCAN+rVV10 single point with band energies, 3 runs (68 atoms, 18 k-points, bands at 34 k-points): 15 to 20 s each on 16 vCPUs (Intel Xeon), summing to 51 s.", "Together these used 2.1 vCPU-hours."]}}